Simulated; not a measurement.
{"formula": "Sn4SbSe3", "space_group": "I4/mmm", "property": "plasma frequency and Fermi velocity", "method": {"name": "r²SCAN+rVV10", "program": "The DFT code and BoltzTraP2 26.3.1", "known_error": "In our tests on 28 metals, its plasma frequencies missed the measured ones by 13% in the median and were mostly too high, most of all in the magnets Fe and FeSn, at 1.7 and 2.6 times the measured."}, "notes": ["BoltzTraP2 interpolated the bands from 278 irreducible k-points. The sums over the Fermi surface are at 300 K, without spin–orbit coupling. The plasma frequency is Drude's, unscreened. All electrons are taken to have one mean free path λ, which isn't calculated. Correlations that make electrons heavier are left out."], "values": {"plasma_frequency_eV": 3.43, "rms_fermi_velocity_1e5_m_per_s": 5.94, "resistivity_times_mean_free_path_1e-16_ohm_m2": 27.7, "lowest_plasma_frequency_eV": 2.54, "highest_plasma_frequency_eV": 3.81, "resistivity_times_mean_free_path_along_best_axis_1e-16_ohm_m2": 23.2, "resistivity_times_mean_free_path_along_worst_axis_1e-16_ohm_m2": 45.0}, "structure": {"cell": {"a": 5.992, "c": 12.119}, "sites": [["Sn", "4c", 0, 0.5, 0], ["Sn", "4e", 0, 0, 0.2523], ["Sb", "2a", 0, 0, 0], ["Se", "2b", 0, 0, 0.5], ["Se", "4d", 0, 0.5, 0.25]], "relaxed_in": "r²SCAN+rVV10", "starting_structure": "a calculated one from the Alexandria database"}, "ground_state": {"method": "r²SCAN+rVV10", "program": "dft", "energy_above_hull_meV_per_atom": 60, "magnetic_order": "none"}, "notes_on_the_results": {"notes": ["The plasma frequency is 3.81 eV in the ab plane and 2.54 along c, with a root mean square of 3.43. On their own k-mesh, these sums have 0.35 states per eV and atom at the Fermi level.", "The resistivity times λ is 23.2 × 10⁻¹⁶ Ω m² in the ab plane and 45.0 along c, with a harmonic mean of 27.7."]}, "run_times": {"this_property": ["r²SCAN+rVV10 single point with band energies (8 atoms, 200 k-points, bands at 46 k-points): 14 s on 4 vCPUs (Intel Xeon).", "r²SCAN+rVV10 single point with band energies, 4 runs (8 atoms, 200 k-points): from 4 s (bands at 100 k-points) to 16 s (bands at 320 k-points) on 16 vCPUs (AMD EPYC), summing to 42 s.", "BoltzTraP2, band interpolation and Boltzmann transport, 3 runs (8 atoms): from 7 s (5 bands, 278 irreducible k-points) to 14 s (5 bands, 100 irreducible k-points) on 4 vCPUs (AMD EPYC), summing to 33 s.", "Together these used 14 vCPU-minutes."]}}